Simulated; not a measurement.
{"formula": "SmCoGa5", "space_group": "P4/mmm", "property": "optical response and colour of a metal", "method": {"name": "r²SCAN", "program": "our DFT code", "known_error": "In our tests on 21 metals, its reflectance near 633 nm missed the measured one by 4 percentage points in the median, but by 19 to 28 in copper, TiN and AuAl₂, and in an earlier test by 38 in VN."}, "notes": ["The spectrum is that of independent particles, without local fields or spin–orbit coupling. The free electrons' damping isn't calculated, but taken as 0.1 eV. The transitions between bands are smeared by 0.1 eV, and their lifetimes, which would smooth peaks and dips, are left out.", "A reflectance is a flat surface's at normal incidence, and the colour is that of its mirror reflection in daylight. They and ε are means over polarisations. The film is free-standing and has that mean ε, and the sunlight is AM1.5G. The sphere is far smaller than the wavelength, and a value for a range is a mean over photon energy. The dip is the lowest clear local minimum from 390 to 750 nm, and its place is only rough.", "The 4f electrons of Sm are held in the core, so every transition from or to them is missing.", "The lowest plasmon is taken as the first energy at which ε₁ rises through zero with an ε₂ under 2, or under 5 if that zero is sharp. The strongest peak of energy loss can lie far higher. Over 8 eV ε₁ often grazes zero, so the plasmon can be many eV wide, and another zero could have counted. Its energy hasn't been tested against measurement.", "The remaining notes are on the crystal's structure and ground state.", "Sm is calculated as trivalent, with its 4f electrons held in the core, so their moment and levels are left out. Its PAW file is pslibrary's, regenerated with an added f projector that was set by agreement with VASP.", "r²SCAN puts the magnetic metals Cr, Fe and Co too low in energy beside many of their compounds, so one that has been made can seem unstable, most of all where that element is among its competing phases."], "values": {"unscreened_plasma_energy_of_free_electrons_eV": 4.76, "least_unscreened_plasma_energy_over_polarisations_eV": 3.55, "polarisation_of_plasmon_and_onset": "across c", "lowest_plasmon_eV": 14.8, "interband_onset_eV": null, "reflectance_percent": {"450 nm": 60, "550 nm": 55, "633 nm": 52, "650 nm": 52}, "permittivity_at_633_nm": {"ε1": 7.9, "ε2": 25}, "dip_in_reflectance": {"wavelength_nm": 630, "reflectance_percent": 52}, "interband_ε2": {"0.5 eV": 32, "0.75 eV": 31, "1 eV": 29, "1.25 eV": 25, "1.5 eV": 24, "2 eV": 24, "3 eV": 22, "5 eV": 7.7}, "colour_CIELAB": {"L*": 79, "a*": -1, "b*": -5, "C*": 5}, "sunlight_absorbed_by_an_opaque_piece_percent": 41, "daylight_through_a_10_nm_film_percent": 16, "width_of_hyperbolic_range_eV": 0.0, "absorption_of_a_small_sphere_in_water_um2_per_um3": {"400 to 700 nm": 9.5, "700 to 1350 nm": 5.1}, "mean_interband_ε2_from_800_to_2500_nm": 28}, "structure": {"cell": {"a": 4.216, "c": 6.839}, "sites": [["Sm", "1a", 0, 0, 0], ["Co", "1b", 0, 0, 0.5], ["Ga", "1c", 0.5, 0.5, 0], ["Ga", "4i", 0, 0.5, 0.3147]], "relaxed_in": "r²SCAN", "starting_structure": "a calculated one from the Materials Project"}, "ground_state": {"method": "r²SCAN", "program": "our DFT code", "energy_above_hull_meV_per_atom": 8, "magnetic_order_without_4f_moments": "none"}, "notes_on_the_results": {"notes": ["The free electrons' plasma energy is 4.76 eV (5.3 across c and 3.6 along c). The plasmon is given for light polarised across c, where the crystal conducts best. That polarisation's ε₁ first rises through zero at 1.38 eV, but with an ε₂ of 22 that is too damped to count as a plasmon. The lowest zero that is sharp, or has little loss, is the plasmon at 14.80 eV.", "Up to 8 eV, the mean ε₂ of the transitions between bands has a local peak of 31 at 2.4 eV. For light polarised across c, the ε₂ of the transitions between bands is already over 1 at 0.3 eV, the lowest energy that is looked at, so no onset is given. A clear window, in which it stays under 1 just above the plasmon, is looked for only where the plasmon lies under 5 eV.", "At 633 nm, by axis, ε is 5.6 + 18i across c and 12 + 37i along c. Depending on the polarisation, it reflects 48% across c and 60% along c, a contrast of 12 points.", "The absorption of a small sphere of it in water has no strong, clear peak between 0.5 and 5 eV, but rises to 69 μm² per μm³ by 5 eV. The sphere's plasmon needs ε₁ near −3.5 and a small ε₂.", "From 0.59 eV to 1.37 eV, ε₁ is negative for one polarisation and positive for another, and that is the widest of several such stretches. But to count as hyperbolic it has to be larger in size than ε₂ in both, and no such range is 0.05 eV wide. Within that stretch it comes nearest at 0.84 eV, where ε is −15 + 36i across c and 15 + 36i along c."]}, "run_times": {"this_property": ["Our DFT code, r²SCAN single point with independent-particle optics (7 atoms, 500 k-points, 47 empty bands): 7.2 min on 4 vCPUs (AMD EPYC)."]}}